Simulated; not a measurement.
{"formula": "BaSnS2", "space_group": "P2_1/c", "property": "an insulator's gap by GW with its levels iterated, and r²SCAN's screening held", "method": {"name": "evGW₀, starting from the crystal as relaxed in r²SCAN+rVV10", "program": "VASP 6.6.1; our DFT code", "as_run": ["evGW₀, by VASP on top of our DFT code's G₀W₀, on the structure that r²SCAN+rVV10 relaxed in our DFT code, without spin–orbit coupling or phonons. The levels in G are iterated, while the orbitals and the screening stay r²SCAN's."], "by_quantity": ["band gap, least direct gap: evGW₀"], "in_general": "The quasiparticle levels are put back into the Green's function until they reproduce themselves, while the orbitals and the screening stay r²SCAN's. That suits s and p semiconductors, and fails where r²SCAN's bands are poor. Spin–orbit coupling and phonons are left out. On nine simple solids it missed measured gaps, with phonons' effect removed, by 0.1 eV on average and 0.4 at worst. Our DFT code calculates the first step and VASP the further cycles. Our own scripts extrapolate the first step in plane waves and k-points, add the cycles' change, and interpolate onto denser bands."}, "notes": ["evGW₀, by VASP on top of our DFT code's G₀W₀, on the structure that r²SCAN+rVV10 relaxed in our DFT code, without spin–orbit coupling or phonons. The levels in G are iterated, while the orbitals and the screening stay r²SCAN's."], "structure": {"cell": {"a": 6.102, "b": 12.155, "c": 6.262, "beta": 97.26}, "sites": [["Ba", "4e", 0.063, 0.1188, 0.2594], ["Sn", "4e", 0.4527, 0.6317, 0.6979], ["S", "4e", 0.1311, 0.125, 0.7669], ["S", "4e", 0.4221, 0.6605, 0.1061]], "relaxed_in": "r²SCAN+rVV10", "starting_structure": "a measured one from the Crystallography Open Database"}, "values": {"band_gap_by_evGW₀_in_eV": 2.92, "least_direct_gap_by_evGW₀_in_eV": 3.07}, "notes_on_the_results": {"notes": ["Band gap by evGW₀: 2.92 eV, indirect, from a point near k = (0.46, 0, −0.36) to the zone-boundary point k = (0.5, 0, 0). The least direct gap is 3.07 eV, at the zone-boundary point k = (0.5, 0, 0). Here k is in the reciprocal axes of the conventional cell.", "Between the two edge states r²SCAN gives a gap of 2.05 eV, one step of GW from it gives 2.80 and evGW₀ gives 2.92.", "One step keeps only the share Z of the correction, 0.77 at the top and 0.80 at the bottom, and iterating the levels restores part of the rest.", "Convergence: the first step is our DFT code's, extrapolated in its k-mesh and basis, with a remainder that is fitted to higher cutoffs in small cells. What the cycles add to it is VASP's, on 4 k-points with the screening cut off at 100 eV. The numerical error is about ±0.08 eV, its largest part from the first step's extrapolations.", "Spin–orbit coupling changes r²SCAN's gap by under 0.02 eV, which isn't included."], "on_the_method": {"caveats": ["The numerical error is about ±0.08 eV, its largest part from the first step's extrapolations."], "uncertainty_of_the_calculation": {"band gap": "0.08 eV"}}}, "run_times": {"this_calculation": ["Our DFT code, G₀W₀@r²SCAN quasiparticle energies with their ground state, 3 runs (16 atoms): from 20 s (8 k-points, 1,118 bands, 100 eV screening cutoff) to 2.2 min (16 k-points, 1,118 bands, 100 eV screening cutoff) on 16 vCPUs, summing to 3.0 min.", "Our DFT code, G₀W₀@r²SCAN quasiparticle energies with their ground state, 2 runs (16 atoms, 2 k-points): 20 s (1,118 bands, 100 eV screening cutoff) and 34 s (1,214 bands, 105 eV screening cutoff) on 4 vCPUs (AMD EPYC).", "Our DFT code, G₀W₀@r²SCAN quasiparticle energies with their ground state (16 atoms, 2 k-points, 4,474 bands, 260 eV screening cutoff): 89 s on 60 vCPUs (AMD EPYC).", "Our DFT code, r²SCAN+rVV10 single point with band energies (16 atoms, 20 k-points, bands at 6 k-points): 9 s on 4 vCPUs (AMD EPYC).", "Our DFT code, r²SCAN single point (16 atoms, 20 k-points): 9 s on 4 vCPUs (AMD EPYC).", "Our DFT code, r²SCAN single point (16 atoms, 84 k-points): 9 s on 16 vCPUs (AMD EPYC).", "Our DFT code, r²SCAN single point with band energies, 3 runs (16 atoms, 20 k-points): from 9 s (bands at 33 k-points) to 11 s (bands at 64 k-points) on 16 vCPUs (AMD EPYC), summing to 30 s.", "Our DFT code, r²SCAN single point with band energies, 2 runs (16 atoms, 20 k-points): 8 s (bands at 2 k-points) and 15 s (bands at 11 k-points) on 4 vCPUs (AMD EPYC).", "Our DFT code, r²SCAN+SOC single point with band energies (16 atoms, 20 k-points, with a search for the band edges over many further k-points): 20 s on 16 vCPUs (AMD EPYC)."]}}